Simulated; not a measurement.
{"formula": "CaMg6Zr", "space_group": "P4/mmm", "property": "relaxed structure and formation energy", "method": {"name": "r²SCAN", "program": "dft", "known_error": "On alloys and other crystals with few anions or none in our tests, it missed measured formation enthalpies by 0.05 eV per atom and volumes by 1.5% on average. Its competing phases and elements may have used any of our builds. Put on one zero, their energies agreed within 0.13 meV per atom in nine of ten, but about one magnetic run in fifty ended in another state."}, "notes": ["A learned potential took the relaxation's first steps, and DFT finished it. No distortion of lower symmetry was looked for, except any that an order of spins or orbitals brings, so the crystal may be unstable against one.", "The hull is built from a list of measured and predicted phases of these elements, in the same method. Most of those were relaxed by a learned potential and then loosely by DFT, which in a few left the potential's cell as it was.", "In our tests the cohesive energies of 22 transition metals missed by 0.4 eV per atom on average, and a compound carries its elements' errors in proportion.", "The states at the Fermi level are averaged over about 0.1 eV.", "A label such as Mg1 counts that element's sites, in the structure's order.", "The relaxed crystal is itself among the listed phases, one from the Materials Project.", "r²SCAN can give a metal moments that are too large, or that the real one lacks, and can choose the wrong order."], "caution": "Some of these results are doubtful; see the notes after them.", "values": {"formation_energy_eV_per_atom": 0.011, "energy_above_hull_meV_per_atom": 66, "cohesive_energy_eV_per_atom": 2.24, "band_gap_eV": 0.0, "states_at_fermi_level_per_eV_per_atom": 0.47, "unenhanced_sommerfeld_coefficient_mJ_per_K2_per_mol_of_atoms": 1.1, "density_g_per_cm3": 2.37, "volume_Å3_per_atom": 24.31, "magnetic_order": "antiferromagnetic", "kind_of_order_is_decided_in_this_method": true, "net_moment_μB_per_formula_unit": 0.0, "dimensions_of_bonding": 3, "is_polar": false, "nearest_neighbours_Å": {"Mg–Mg": 3.08, "Mg–Zr": 3.17, "Ca–Mg": 3.25}, "neighbours": {"Ca": "12 Mg (4 at 3.25 and 8 at 3.34 Å) [cuboctahedron]", "Mg1": "2 Ca at 3.25 Å, 2 Zr at 3.25 Å and 8 Mg at 3.26 Å [cuboctahedron]", "Mg2": "8 Mg (2 at 3.08, 4 at 3.26 and 2 at 3.42 Å), 2 Zr at 3.17 Å and 2 Ca at 3.34 Å [cuboctahedron]", "Zr": "12 Mg (8 at 3.17 and 4 at 3.25 Å) [cuboctahedron]"}, "lowest_mixture_of_other_formulas": [{"formula": "CaMg2", "space_group": "P6_3/mmc", "share_of_atoms": 0.375, "formation_energy_eV_per_atom": -0.131, "structure_is_from": "the Materials Project"}, {"formula": "Mg", "share_of_atoms": 0.375}, {"formula": "MgZr", "space_group": "P4/nmm", "share_of_atoms": 0.25, "formation_energy_eV_per_atom": -0.023, "structure_is_from": "OQMD"}], "energy_above_that_mixture_meV_per_atom": 66}, "structure": {"cell": {"a": 6.497, "c": 4.608}, "sites": [["Ca", "1a", 0, 0, 0], ["Mg", "2f", 0, 0.5, 0], ["Mg", "4k", 0.2629, 0.2629, 0.5], ["Zr", "1c", 0.5, 0.5, 0]], "relaxed_in": "r²SCAN", "before_relaxation": {"source": "a calculated one from the Alexandria database", "space_group": "P4/mmm", "cell": {"a": 6.507, "c": 4.604}, "sites": [["Ca", "1a", 0, 0, 0], ["Mg", "2f", 0, 0.5, 0], ["Mg", "4k", 0.2631, 0.2631, 0.5], ["Zr", "1c", 0.5, 0.5, 0]]}}, "notes_on_the_results": {"notes": ["The formation energy is relative to fcc Ca, hcp Mg and ω-Zr (lower in r²SCAN than its usual form).", "Learned potentials relaxed some other structures of this formula and put them higher, and DFT didn't calculate them, so one may still be lower. The nearest is in space group Amm2, and is estimated to lie about 5 meV per atom higher."]}, "run_times": {"relaxation_and_ground_state": ["The learned potential PET-MAD, first guess at the structure, which DFT may not use (8 atoms): 12 s on 4 vCPUs (Intel Xeon).", "r²SCAN single point, 10 runs: from 5 s (8 atoms, 160 k-points, light settings) to 17 s (8 atoms, 448 k-points, spin-polarised) on 4 vCPUs (AMD EPYC), summing to 1.8 min.", "r²SCAN single point, 3 runs (16 atoms, spin-polarised): from 6 s (80 k-points, light settings) to 11 s (256 k-points) on 16 vCPUs (AMD EPYC), summing to 26 s.", "r²SCAN relaxation, 2 runs (spin-polarised): 11 s (8 atoms, 200 k-points, 5 steps) and 17 s (16 atoms, 96 k-points, 4 steps) on 16 vCPUs (AMD EPYC).", "r²SCAN single point with band energies (16 atoms, 256 k-points, bands at 78 k-points, spin-polarised): 25 s on 16 vCPUs (AMD EPYC).", "Together these used 29 vCPU-minutes."]}}